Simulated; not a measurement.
{"title": "HF splitting its H–F bond, from starts over AlF₃ and O, on fluorinated α-Al₂O₃(1-102), with 8.2 terminal F and 8.2 bridging F per nm²", "sort": "a cation's further halogenation", "process": "chemical etching, by neutral molecules or atoms in a vacuum, with no ions, light or solvent", "equation": "*AlF₃ + HF(g) → *AlF₃–F + H (on 1 O)", "notation": "A star marks an atom that is bound to the rest of the solid, a dot a dangling bond, and (g) one molecule or atom in the gas. A cation is written with every halogen that touches it, shared ones included, and without its other anions, so that isn't its valence.", "surface": "fluorinated α-Al₂O₃(1-102), with 8.2 terminal F and 8.2 bridging F per nm².", "molecules": ["HF, hydrogen fluoride"], "series": [{"series": "A molecule parts over two of the surface's atoms (the proton's relay: none; the surface: fluorinated α-Al₂O₃(1-102), with 8.2 terminal F and 8.2 bridging F per nm²; the site: 1; the cation's halogens: F₃; the atoms to which its halves are drawn: Al and O)", "what_changes": "the etchant", "here": "HF"}, {"series": "A molecule parts over two of the surface's atoms (the etchant: HF; the surface: fluorinated α-Al₂O₃(1-102), with 8.2 terminal F and 8.2 bridging F per nm²; the site: 1; the cation's halogens: F₃; the atoms to which its halves are drawn: Al and O)", "what_changes": "the proton's relay", "here": "none"}, {"series": "A molecule parts over two of the surface's atoms (the etchant: HF; the proton's relay: none; the cation's halogens: F₃; the atoms to which its halves are drawn: a cation and O)", "what_changes": "the surface and its site", "here": "fluorinated α-Al₂O₃(1-102), with 8.2 terminal F and 8.2 bridging F per nm²; site 1, Al and O"}], "method": {"slab": "The slab was cut from the bulk crystal, with 3 layers of five planes, of which the lowest is held. Some of the top layer's O were each exchanged for two F, at places that were sought with the learned potential PET-MAD and ranked in r²SCAN+rVV10. Its back has the same ending, which is held too. For this record DFT relaxed all but the 60 held atoms of the slab's 170 (Al₆₀O₇₀F₄₀), in a periodic cell of 10.80 by 11.29 Å at 87° (1.22 nm²) that is 27.5 Å high. The cell's sides and the held atoms' places were set beforehand, with our DFT code, another plane-wave PAW code.", "dft": "Plane-wave PAW DFT in VASP 6.6.1, with a cutoff of 500 eV, the Γ point alone, Gaussian smearing of 0.01 eV and a dipole correction. Each gas is one molecule in a box, at the same cutoff. The PAW datasets are VASP's Al, F_GW_new, H_GW and O_GW_new, whose projectors are applied in real space on slabs. Structures were converged on r²SCAN+rVV10's own forces, to 0.03 eV/Å unless a doubt says otherwise, by our optimiser, in which a learned potential only chooses the next point. Each energy is then a single point from a fresh start, with its total moment held at a whole number. Where a closed shell on a slab had orbitals that polarise easily, or a narrow gap, a start with opposed moments was tried too, and a triplet if that won, if the gap was narrow or, in r²SCAN+rVV10, if one atom had filled and empty levels close together. A molecule with a small gap was tried at other total moments. Other methods began from r²SCAN+rVV10's moments, and on a slab kept an open shell's total. The lowest state is given, and that search can miss a lower one. The values in HSE06-D3(BJ), rev-vdW-DF2 and RPBE are such single points on r²SCAN+rVV10's structures, and not those methods' own minima or saddles. RPBE has no dispersion term, so can put a state that dispersion binds, as it does a large adsorbed molecule, far too high. Short launches in RPBE start each run, seed its spins, and print the charges of r²SCAN+rVV10's orbitals, which they then hold still. Their energies and forces, of which VASP can warn, aren't used. HSE06's exact exchange is on VASP's coarser grid (PRECFOCK = Fast), which by an estimate puts about 1% of such cases off by 0.02 to 0.05 eV, or over 10% of a small value.", "search": "Paths were searched with the potential PET-MAD (PET-MAD-S 1.6, learned from r²SCAN without spin), with D3(BJ) added. From 3 choices of reacting atoms it relaxed 105 poses with the bonds half made, tried to climb from 13 of them to saddles, and drove the bonds from 10 other starts, and found 7 paths, repeats included. 3 of the lowest paths were then tried in DFT. The record gives one that runs downhill from the gas if there is one, and otherwise the lowest, preferring those without side reactions. Each saddle has a negative curvature in DFT, and was followed down on both sides. A lower path, or another reaction altogether, may exist. Any barrier between the gas and the path's start wasn't searched for in DFT. Beside those counts, a second search from 26 new starts, with another learned potential, offered DFT one further path.", "zero_point_terms": "They are harmonic, from the vibrations of 12 atoms at and around the reacting bonds, with all the others held. DFT's are from central differences of 0.03 Å, which soften the turning of an X–H, so that a free H₂'s or HF's reads up to about 200i cm⁻¹. "}, "known_errors": ["This sort of step hasn't been checked against measurements. Where 17 saddles from the same search were set against experiments, mostly for small molecules on silicon and metals, r²SCAN+rVV10's energy from the gas was off by 0.38 eV on average (70% of their mean size), and too low in 16. These checks, and any counts of repeated searches, are from calculations in our DFT code, another code. The quickest 26 of 28 steps that were searched afresh in both codes had the same sort of outcome, though in one a search found only a part of the path. Their r²SCAN+rVV10 barriers and other energies differed by a mean 0.018 eV (under 2%), and by at most 0.05 eV but for two reaction energies (0.13 and 0.28 eV), whose searches probably found different products. The other 2 weren't compared.", "In a random 44 steps with a whole barrier, a harder search from another seed moved that by a mean 0.04 eV (3%), and lowered no highest saddle by over 0.05 eV, but in two it found only a barrier 0.3 or 0.5 eV (5 or 48%) higher. Of eight with a partial or stray path, it lowered one by 1.05 eV (75% of those barriers' mean). Of 11 with no barrier, it gave a saddle in one. ", "Energies are electronic ones, extrapolated to no smearing, with no zero-point, thermal or entropy terms and no spin–orbit coupling. They hold for this slab and coverage, and the slab's size wasn't varied for this case."], "doubts": ["Some of these results are doubtful; see the notes after them."], "reacting_bonds": {"mechanism_searched": "The molecule's F goes to Al. Its H is drawn towards O, but may end elsewhere.", "site_and_mechanism": "over two bonded atoms", "bonds_to_form": ["Al141–F171"], "bonds_to_break": ["F171–H172"], "pairs_that_the_search_drew_together": ["O135–H172"], "bonds_free_to_break_or_stay": ["Al141–O135"]}, "outcome": "One saddle was found on the path. The reacting atom loses a halogen on the way, so the path doesn't end in the named product.", "values": [{"quantity": "barrier, for a later part of the step, on a path to another product", "definition": "The energy of the saddle less that of the adsorbed complex. The path itself starts 0.79 eV above the latter, and no barrier between those two was calculated.", "eV": {"r²SCAN+rVV10": 2.66, "HSE06-D3(BJ)": 2.73, "rev-vdW-DF2": 2.57, "RPBE": 2.63}, "agreement": "The slab's 3 methods with dispersion span 0.16 eV, or 6% of r²SCAN+rVV10's value.", "zero_point_term_to_add_eV": {"r²SCAN+rVV10": -0.03}}, {"quantity": "saddle's energy from the gas, for a later part of the step, on a path to another product", "definition": "The energy of the saddle less that of the reactants apart. It's negative where the saddle lies below the gas's level.", "eV": {"r²SCAN+rVV10": 1.11, "HSE06-D3(BJ)": 1.37, "rev-vdW-DF2": 1.25, "RPBE": 1.72}, "agreement": "The slab's 3 methods with dispersion agree on the sign, and span 0.26 eV, or 23% of r²SCAN+rVV10's value. RPBE, without dispersion, has the same sign as r²SCAN+rVV10.", "zero_point_term_to_add_eV": {"r²SCAN+rVV10": 0.04}}, {"quantity": "reverse barrier, for a part of the step, with further reactions", "definition": "The energy of the saddle less that of the path's end. It isn't that of the equation as written, since other bonds have changed too (in the path's end, Al141–F151 parted).", "eV": {"r²SCAN+rVV10": 2.65, "HSE06-D3(BJ)": 2.63, "rev-vdW-DF2": 2.59, "RPBE": 2.85}, "agreement": "The slab's 3 methods with dispersion span 0.06 eV, or 2% of r²SCAN+rVV10's value.", "zero_point_term_to_add_eV": {"r²SCAN+rVV10": -0.08}}, {"quantity": "adsorption energy", "definition": "The energy of the adsorbed complex less that of the reactants apart. It's negative where the gas binds, before it reacts. Only places near the reacting sites were searched.", "eV": {"r²SCAN+rVV10": -1.55, "HSE06-D3(BJ)": -1.37, "rev-vdW-DF2": -1.32, "RPBE": -0.92}, "agreement": "The slab's 3 methods with dispersion agree on the sign, and span 0.23 eV, or 15% of r²SCAN+rVV10's value. RPBE, without dispersion, has the same sign as r²SCAN+rVV10.", "zero_point_term_to_add_eV": {"r²SCAN+rVV10": 0.07}}, {"quantity": "reaction energy, with further reactions", "definition": "The energy of the path's end less that of the reactants apart. It's negative where the step releases energy. The product is the minimum in which this path ends, and may not be the lowest. It isn't that of the equation as written, since other bonds have changed too (in the path's end, Al141–F151 parted).", "eV": {"r²SCAN+rVV10": -1.54, "HSE06-D3(BJ)": -1.27, "rev-vdW-DF2": -1.35, "RPBE": -1.13}, "agreement": "The slab's 3 methods with dispersion agree on the sign, and span 0.27 eV, or 18% of r²SCAN+rVV10's value. RPBE, without dispersion, has the same sign as r²SCAN+rVV10.", "zero_point_term_to_add_eV": {"r²SCAN+rVV10": 0.12}}], "states": {"about": "All of these are r²SCAN+rVV10's, unless a key names another method. An atom's number is its place in the cell, and a bonded neighbour is any atom within about 1.3 times the sum of the covalent radii, which at a saddle can be a mere contact. Energies count from the surface before the step, with any arriving gas far away. An imaginary wavenumber is from DFT's curvature along a direction that the optimiser's model gave, so its size is roughly a lower limit. Stiff vibrations are the harmonic ones above 1300 cm⁻¹, of the atoms around the reacting bonds alone. A slab's gap and edges are those of the whole thin slab at its k-points, surface states and underside included, so they aren't the material's own. Where a molecule has no bound empty level, its LUMO is a state of its box. The dipole is the whole cell's, and is positive where its positive end is on top. Bader's charges are from VASP's smooth valence density, in basins that critic2 found, and in tests lay up to 0.23 e from those of our DFT code (about 6% of Si's, and 10% of H's). ", "in_order": [{"state": "the surface before the step", "is": "a minimum", "lengths_Å": {"Al141–O135": 1.86}, "bonded_neighbours_Å": {"O135": "Al141 1.86, Al121 1.88, Al145 1.91, Al122 2.00", "Al141": "F161 1.63, F151 1.86, F154 2.04, O135 1.86, O134 1.91, O119 2.15"}, "bader_charges_e": {"O135": -1.67, "Al141": 2.53}, "gap_eV": {"r²SCAN+rVV10": 6.23, "HSE06-D3(BJ)": 7.52}, "band_edges_from_the_vacuum_eV": {"r²SCAN+rVV10": {"highest_filled": -11.29, "lowest_empty": -5.06}, "HSE06-D3(BJ)": {"highest_filled": -12.47, "lowest_empty": -4.95}}, "dipole_e_Å": -0.01}, {"state": "the arriving gas", "is": "a molecule of HF", "lengths_Å": {"F171–H172": 0.92}, "stiff_vibrations_per_cm": [4055], "bonded_neighbours_Å": {"F171": "H172 0.92", "H172": "F171 0.92"}, "bader_charges_e": {"F171": -0.77, "H172": 0.77}, "homo_lumo_gap_eV": {"r²SCAN+rVV10": 9.72, "HSE06-D3(BJ)": 10.73}}, {"state": "the adsorbed complex", "is": "a minimum off the path, the lowest that was found with the gas whole, which may lie at another site", "energy_eV": -1.55, "lengths_Å": {"F171–H172": 1.12, "F171–Al149": 1.77, "H172–F161": 1.18}, "stiff_vibrations_per_cm": [1400, 1566], "bonded_neighbours_Å": {"Al149": "F169 1.63, F171 1.77, F167 1.84, F154 1.93, O136 1.94", "F161": "H172 1.18, Al141 1.74", "F171": "H172 1.12, Al149 1.77", "H172": "F171 1.12, F161 1.18"}, "bader_charges_e": {"Al149": 2.54, "F161": -0.79, "F171": -0.79, "H172": 0.77, "sum over the atoms from the gas": -0.03}, "gap_eV": {"r²SCAN+rVV10": 6.17, "HSE06-D3(BJ)": 7.45}, "dipole_e_Å": 0.82, "other_bonds_since_the_reactants": "Al149–F167, Al149–F171 and F161–H172 formed, and O112–Al149, O139–Al149 and Al149–F156 parted"}, {"state": "the path's start", "is": "a minimum", "energy_eV": -0.76, "lengths_Å": {"Al141–F171": 1.82, "F171–H172": 1.08, "O135–H172": 2.62, "Al141–O135": 1.89}, "other_bonds_since_the_reactants": "Al147–F161 and F165–H172 formed, and O113–Al147, O119–Al141 and Al147–F152 parted"}, {"state": "the saddle", "is": "a saddle", "energy_eV": 1.11, "lengths_Å": {"Al141–F171": 1.74, "F171–H172": 1.08, "O135–H172": 1.39, "Al141–O135": 2.55}, "angles_deg": {"H172–F171–Al141": 92, "O135–Al141–F171": 64}, "imaginary_wavenumber_per_cm": 651, "stiff_vibrations_per_cm": [1974], "bonded_neighbours_Å": {"O135": "Al145 1.88, Al121 1.88, Al122 2.00", "Al141": "F171 1.74, F161 1.75, F151 1.81, F154 1.82, O134 1.88", "F171": "H172 1.08, Al141 1.74", "H172": "F171 1.08"}, "bader_charges_e": {"O135": -1.59, "Al141": 2.54, "F171": -0.78, "H172": 0.71, "sum over the atoms from the gas": -0.07}, "gap_eV": {"r²SCAN+rVV10": 6.1, "HSE06-D3(BJ)": 7.39}, "dipole_e_Å": 0.51, "other_bonds_since_the_reactants": "Al147–F161 formed, and O113–Al147, O119–Al141 and Al147–F152 parted"}, {"state": "the path's end", "is": "a minimum", "energy_eV": -1.54, "lengths_Å": {"Al141–F171": 1.64, "F171–H172": 2.38, "O135–H172": 0.98, "Al141–O135": 3.58}, "stiff_vibrations_per_cm": [3557], "bonded_neighbours_Å": {"O135": "H172 0.98, Al121 1.91, Al145 1.92, Al122 2.04", "Al141": "F171 1.64, F161 1.71, F154 1.90, O134 1.75", "F171": "Al141 1.64", "H172": "O135 0.98"}, "bader_charges_e": {"O135": -1.52, "Al141": 2.52, "F171": -0.83, "H172": 0.68, "sum over the atoms from the gas": -0.15}, "gap_eV": {"r²SCAN+rVV10": 6.04, "HSE06-D3(BJ)": 7.33}, "dipole_e_Å": 0.96, "other_bonds_since_the_reactants": "Al147–F161, Al147–F162, Al147–F163 and Al147–F164 formed, and O113–Al147, O119–Al141, O134–Al147, O137–Al147, Al141–F151 and Al147–F160 parted"}]}, "structures": {"about": "Positions in Å of the reacting groups and the atoms that hold them, with the vacuum along +z. The minima and saddles are r²SCAN+rVV10's. The slab is periodic in its plane, so two bonded atoms may be printed a cell apart.", "the path's start": "Al121 0.39 5.77 14.64; Al122 1.24 2.36 14.63; O134 -0.24 1.64 15.45; O135 0.57 4.06 15.51; Al141 -0.71 3.21 16.60; Al145 2.32 4.38 16.10; F151 -2.01 4.45 16.36; F154 -2.55 2.01 16.38; F161 -0.47 1.85 17.74; F165 1.97 4.57 17.79; F171 -0.25 4.23 18.03; H172 0.81 4.46 18.08", "the saddle": "Al121 0.42 5.80 14.65; Al122 1.19 2.42 14.75; O134 -0.29 1.66 15.62; O135 0.64 4.16 15.56; Al141 -1.14 2.84 16.81; Al145 2.40 4.47 16.12; F151 -2.06 4.33 16.40; F154 -2.68 1.96 16.38; F161 -0.94 1.50 17.92; F165 2.12 4.70 17.73; F171 -0.14 3.88 17.79; H172 0.37 4.25 16.91", "the path's end": "Al121 0.38 5.78 14.59; Al122 1.19 2.29 14.70; O134 -0.21 1.46 15.43; O135 0.59 4.08 15.45; Al141 -0.69 1.17 17.09; Al145 2.33 4.38 16.20; F151 -2.03 4.85 16.44; F154 -2.43 1.69 16.54; F161 -0.59 -0.35 17.88; F165 1.89 4.74 17.74; F171 -0.25 2.45 18.01; H172 -0.08 3.94 16.15"}, "notes_on_the_results": {"doubts": ["The path's start lies 0.79 eV above the adsorbed complex. No path up to it was converged, so a higher saddle may lie there.", "By the path's end, Al141–F151 parted too. The search didn't ask for that, and the energies include it.", "Another proposed path, which might be lower, came to nothing in DFT. It reacted in another way first.", "On this path Al141 moves by 2.2 Å and parts from F151, O135 and O119, so the values include pulling it from its site. The molecule may split more easily in another way.", "By the path's start F161 has already moved by over 1 Å, with Al147–F161 formed, and O113–Al147 parted. No saddle was located for that, and one may lie higher.", "DFT also followed a path whose top lies 1.09 eV lower. It was passed over for a side reaction or for its product, so there may be an easier way."]}, "run_times": ["search for the step's paths with the learned potential PET-MAD and D3(BJ), 2 runs (172 atoms): 2,907 to 9,944 s each on 16 vCPUs (AMD EPYC).", "starts for a second search with the learned potential PET-MAD and D3(BJ) (172 atoms): 804 s on 8 vCPUs (AMD EPYC).", "searches for saddles and their ends with a learned potential, and not DFT (172 atoms): 56 s on one shared H100.", "single points on a second search's paths with the learned potential PET-MAD and D3(BJ) (172 atoms): 70 s on 4 vCPUs (AMD EPYC).", "r²SCAN+rVV10 relaxation in VASP, with the learned potential PET-MAD choosing the steps, 3 runs (170 to 172 atoms): 336 to 1,303 s each on 32 vCPUs (AMD EPYC, Intel Xeon).", "r²SCAN+rVV10 single point in VASP, after a rough start in RPBE, 6 runs (170 to 172 atoms): 312 to 456 s each on 32 vCPUs (AMD EPYC, Intel Xeon).", "r²SCAN+rVV10 relaxation of a molecule in VASP, with the learned potential PET-MAD choosing the steps (2 atoms): 112 s on 8 vCPUs (AMD EPYC).", "r²SCAN+rVV10 single point of a molecule in VASP, after a rough start in RPBE (2 atoms): 94 s on 8 vCPUs (AMD EPYC).", "r²SCAN+rVV10 search for saddles and their ends in VASP, with the learned potential PET-MAD choosing the steps (172 atoms): 18,009 s on 32 vCPUs (AMD EPYC).", "search for the lowest product with the learned potential PET-MAD and D3(BJ) (172 atoms): 470 s on 16 vCPUs (Intel Xeon).", "rev-vdW-DF2 single point of a molecule in VASP, after a rough start in RPBE (2 atoms): 34 s on 8 vCPUs (AMD EPYC).", "RPBE single point of a molecule in VASP, after a rough start in RPBE (2 atoms): 20 s on 8 vCPUs (AMD EPYC).", "HSE06-D3(BJ) single point of a molecule in VASP, after a rough start in RPBE (2 atoms): 30 s on 8 vCPUs (AMD EPYC).", "rev-vdW-DF2 single point in VASP, after a rough start in RPBE, 4 runs (170 to 172 atoms): 263 to 309 s each on 16 vCPUs (AMD EPYC, Intel Xeon).", "RPBE single point in VASP, after a rough start in RPBE, 4 runs (170 to 172 atoms): 148 to 313 s each on 16 vCPUs (AMD EPYC).", "HSE06-D3(BJ) single point in VASP, after a rough start in RPBE, 4 runs (170 to 172 atoms): 592 to 1,183 s each on 32 vCPUs (AMD EPYC, Intel Xeon).", "r²SCAN+rVV10 force constants by finite differences in VASP, 4 runs (170 to 172 atoms): 5,607 to 8,135 s each on 32 vCPUs (AMD EPYC, Intel Xeon).", "r²SCAN+rVV10 force constants by finite differences in VASP (2 atoms): 263 s on 8 vCPUs (AMD EPYC)."]}